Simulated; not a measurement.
{"formula": "Rb3Dy3PaS8", "space_group": "R-3m", "property": "orbital make-up of the electronic states", "method": {"name": "r²SCAN+rVV10, with Löwdin's projections of the states", "program": "our DFT code", "known_error": "In our tests on 61 crystals, our DFT code and VASP agreed within 0.05 eV on a centre and 1 point on a share nine times in ten, but another choice of orbitals often changes a share by 10 to 60% of itself, and typically moves a centre by 0.1 eV, or by 0.3 for an early metal's d and 0.7 for a metal's p."}, "notes": ["Our DFT code projects the states on free atoms' orbitals, made orthogonal by Löwdin's method, and our own script averages over energy, so counts and shares are approximate.", "A shell's centre is the mean energy of the middle 80% of its filled states, over all its element's atoms, and its marks are the means around their 10% and 90% points. Its count includes its share of the bonds, so a formally empty shell has one too.", "Energies are from the valence-band top, and states are counted down to −12 eV, or −17 for Rb 4p, Dy 5d, Pa 6d and S 3p. A shell may have gaps between its marks, so its centre is a mean and needn't be a level. Weight in a distant band can pull a mark far out, and the centre too.", "In reality the 5f states of Pa are much changed by spin–orbit coupling and by correlation, which are left out, so their figures are only a rough guide.", "The shares of the highest filled and the lowest empty state are means over any states that are degenerate with them. Those within 0.3 eV can differ, since a flatter band nearby can outweigh that state.", "The rest of the states lies in shells that aren't named, such as most elements' outer s, or in no orbital, as between the atoms. Most metals' empty p shells aren't projected on, so their neighbours' counts and shares take in part of that weight.", "The d shells of Dy and Pa are wide enough to take in part of the neighbours' states, so their weight in the filled states can be too high.", "These states are calculated without spin–orbit coupling, which would split Rb 4p.", "The remaining notes are on the crystal's structure and ground state.", "Few compounds of Pa have been made, so a missing competing phase is likelier than usual.", "Dy is calculated as trivalent, with its 4f electrons held in the core, so their moment and levels are left out. Its PAW file is pslibrary's, regenerated with an added f projector that was set by agreement with VASP.", "A partly filled 5f shell has several states in r²SCAN, and a calculation can end in one that is up to 0.1 eV per atom above the lowest, with another gap and another ranking of the magnetic orders.", "r²SCAN puts the filled 5f levels of protactinium too high and the empty ones too low, so the real gap may be much wider than r²SCAN's.", "r²SCAN+rVV10 can choose the wrong magnetic order, or give one to a crystal that really has none."], "caution": "The crystal's structure or ground state is in some doubt; see the notes after the results.", "structure": {"cell": {"a": 8.046, "c": 23.121}, "sites": [["Rb", "9d", 0.5, 0, 0.5], ["Dy", "9e", 0.5, 0, 0], ["Pa", "3a", 0, 0, 0], ["S", "6c", 0, 0, 0.2696], ["S", "18h", 0.1662, 0.8338, 0.0635]], "relaxed_in": "r²SCAN+rVV10", "starting_structure": "a calculated one from the Alexandria database"}, "values": {"filled_shells": {"Rb 4p": {"electrons_per_atom": 6.0, "centre_eV": -12.11, "lower_mark_eV": -12.7, "upper_mark_eV": -11.9}, "Dy 5d": {"electrons_per_atom": 1.8, "centre_eV": null, "lower_mark_eV": null, "upper_mark_eV": -3.1}, "Pa 6d": {"electrons_per_atom": 2.4, "centre_eV": null, "lower_mark_eV": null, "upper_mark_eV": -3.4}, "Pa 5f": {"electrons_per_atom": 1.8, "centre_eV": -1.3, "lower_mark_eV": -3.5, "upper_mark_eV": 0.0}, "S 3p": {"electrons_per_atom": 4.8, "centre_eV": -3.51, "lower_mark_eV": -4.6, "upper_mark_eV": -2.5}}, "shares_within_0.3_eV_of_the_valence_band_top_percent": {"Pa 5f": 96, "Dy 5d": 2, "S 3p": 1, "the rest": 1}, "shares_within_0.3_eV_of_the_conduction_band_bottom_percent": {"Dy 5d": 37, "Pa 5f": 30, "Pa 6d": 13, "S 3p": 8, "the rest": 12}, "shares_of_the_highest_filled_state_percent": {"Pa 5f": 97, "Dy 5d": 2, "S 3p": 1, "the rest": 1}, "shares_of_the_lowest_empty_state_percent": {"Dy 5d": 45, "Pa 6d": 27, "S 3p": 10, "the rest": 18}}, "ground_state": {"method": "r²SCAN+rVV10", "program": "our DFT code", "energy_above_hull_meV_per_atom": 11, "magnetic_order_without_4f_moments": "antiferromagnetic", "kind_of_order_is_decided_in_this_method": false}, "notes_on_the_results": {"notes": ["Part of Dy 5d lies far down, among the s bands, which pull its lower mark down to −13.2 eV, and can pull its centre too, which comes out at −4.87 eV, so neither is given as a value.", "Part of Pa 6d lies far down, among the s bands, which pull its lower mark down to −13.5 eV, and can pull its centre too, which comes out at −5.72 eV, so neither is given as a value.", "The highest energy at which Rb 4p holds most of the states is −11.69 eV, and the next band begins 6.35 eV above that.", "The remaining notes are on the crystal's structure and ground state.", "The ground state's moments on protactinium are the spins alone, without the orbital moments that spin–orbit coupling brings. The real moments on protactinium, and their order, may be quite different, or they may vanish.", "The magnetic order is undecided, since the lowest states are too close to rank with confidence. The spins lie 8.0 Å or more apart and hardly couple, so they would be paramagnetic at all but the lowest temperatures.", "The gap depends on the order: in r²SCAN+rVV10 and on the same k-points, another state, with a net moment of 1.0 μB per formula unit, has a gap that is 0.06 eV narrower."]}, "run_times": {"this_property": ["Our DFT code, r²SCAN+rVV10 single point with density of states (30 atoms, 48 k-points, 320-point k-mesh for the density of states, spin-polarised): 5.4 min on 16 vCPUs (Intel Xeon)."]}}